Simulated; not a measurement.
{"material": "amorphous SiO₂/largely crystalline HfO₂ with an oxide layer of 50% Bi and 50% Zr", "family": "dipole layers between amorphous silica and largely crystalline hafnia", "design": {"dopant": "Bi", "codopant": "Zr", "share": 50}, "added_cations_1e14_per_cm2": {"Bi": 3.63, "Zr": 3.63}, "method": "Learned potentials made this structure. NEP89 quenched the two films, and PET-MAD relaxed them, and then, with every mass set to 25 u, melted the middle of the stack at 5000 K, held it at 3200 K for 4.5 ps, cooled it to 1400 K in 9 ps and then to 100 K, and relaxed it. r²SCAN at 500 eV (PAW, Γ point, dipole correction) then relaxed it for up to 12 steps, towards 0.12 eV/Å. Atoms tagged 0 stayed where the potentials put them, and those tagged 2 moved as one body. The undoped stacks' and crystalline oxides' values were calculated beforehand in the DFT code, with the same PAW files. A threshold shift is the vacuum step of a blank, which is the same stack with a layer of HfO₂, less this stack's.", "check_against_measurements": "This method missed its check: for six elements, differences between mean shifts were 0.32 V off, where 0.25 was allowed and predicting no change gives 0.44. That supports a large change's direction, and not its size. The other quantities are unchecked. No measured shift was compared for Bi. No measured shift was compared for Zr.", "limits": "There is no silicon channel, gate metal or fixed charge, and the layer was put at the interface by hand. The potentials have no explicit long-range electrostatics. PET-MAD's energies favour large dipoles more than r²SCAN's do, so it probably exaggerates differences between layers. The slab's free faces can set its gap. The melt's height is fixed by an assumed volume for each oxide, which the added thickness mostly repeats.", "note": "This is one small glass. Its step scatters from glass to glass by 0.6 to 1.2 V, depending on the layer, so only the mean of many is a prediction. A state's shares are as the DFT code divides it among the atoms, and another division would give other shares.", "zero_of_the_shifts": "The blank only adds HfO₂ to HfO₂, which should shift nothing, yet its vacuum step lies 0.26 ± 0.05 V from that of the stack with no layer, for an unknown cause. So the zero of these shifts is unsure by about that much, and those from the blank were mostly more negative than the measured ones.", "threshold_shift_of_all_cells_V": {"mean": -0.333, "standard_error": 0.068, "cells": 127, "mean_from_the_stack_with_no_layer": -0.069}, "r2SCAN": {"vacuum_step_hafnia_less_silica_eV": -1.563, "slab_gap_eV": 3.997, "highest_filled_state_shares": {"O": 0.96, "Si": 0.02, "Hf": 0.01, "Zr": 0.0, "Bi": 0.0}, "lowest_empty_state_shares": {"O": 0.46, "Si": 0.0, "Hf": 0.11, "Zr": 0.03, "Bi": 0.39}, "threshold_shift_V": 0.679, "largest_force_left_eV_per_angstrom": 0.086, "dopants": {"Bi": {"effective_coordination_number": 3.33, "oxygen_bond_angstrom": 2.16, "share_of_its_oxygens_on_Si": 0.17, "share_of_its_oxygens_on_Hf": 0.75}, "Zr": {"effective_coordination_number": 5.31, "oxygen_bond_angstrom": 2.081, "share_of_its_oxygens_on_Si": 0.44, "share_of_its_oxygens_on_Hf": 0.44}}, "Si_O_Si_bridges": 43, "oxygens_on_one_Si": 12, "O_O_bonds": 0}, "structure_from_the_learned_potentials": {"cell_angstrom": [10.5, 10.5, 29.0], "elements": "O Si O O O O Si O O O Si O O Si O O Si Si Si O O Si O O O Si Si O Si O O O Si O O Si Si O O Si O Si O Si O O O O Si Si O O Si O O Si O O Si O O O O O O O Si O O O Si O O O Hf O O O O O Hf O O Hf O O Hf O O O Hf O O O Hf O O O Hf O Hf O O O O O O O O O O O Hf O O Hf Hf Hf O O Hf O O Hf Hf Hf Hf Hf Hf Hf O O O Hf Hf Hf O O O O O O Hf O O Zr O Zr Zr Bi O O Bi O Bi O O O O O O Bi O O Zr O", "tags": "0100100010110011011101001011001101001001100010000001001000010111011011111122122211121122122121122121112221121222221121222221212221111111211112121111111111111111111111", "positions_angstrom": [[7.891, 5.193, 6.181], [10.493, 3.732, 12.351], [6.822, 0.282, 7.91], [1.609, 0.13, 7.861], [2.156, 1.088, 9.968], [0.536, 1.276, 5.739], [8.693, 3.921, 6.845], [8.406, 7.182, 7.882], [3.465, 9.714, 11.268], [0.491, 7.145, 7.774], [8.764, 4.877, 9.912], [7.852, 1.779, 9.718], [2.058, 3.404, 5.231], [9.74, 7.282, 8.821], [9.844, 6.093, 9.904], [7.118, 9.115, 9.888], [4.563, 2.6, 8.119], [3.823, 8.113, 11.222], [1.855, 4.843, 14.23], [7.425, 5.556, 10.531], [5.439, 8.671, 7.614], [9.239, 1.833, 10.594], [3.94, 5.146, 5.092], [1.858, 6.798, 5.501], [2.949, 5.035, 9.702], [4.308, 0.776, 5.791], [5.844, 5.927, 10.707], [3.034, 7.584, 12.523], [6.03, 9.64, 8.764], [7.02, 7.79, 5.708], [3.589, 1.933, 14.491], [3.901, 9.928, 13.86], [7.302, 1.797, 8.177], [9.691, 8.684, 9.622], [4.41, 7.724, 5.346], [0.564, 7.515, 6.178], [8.546, 9.144, 10.691], [9.622, 7.086, 5.55], [4.414, 2.258, 5.042], [3.68, 0.679, 10.422], [1.306, 3.722, 11.413], [1.221, 1.483, 8.663], [6.127, 2.892, 8.217], [3.434, 6.524, 5.828], [8.596, 8.194, 12.005], [3.928, 3.719, 7.165], [5.436, 10.142, 5.433], [4.317, 1.161, 7.382], [8.194, 6.815, 6.302], [3.628, 3.622, 5.576], [8.135, 2.38, 6.893], [0.688, 3.722, 13.911], [0.884, 2.815, 6.16], [3.536, 6.479, 7.438], [10.296, 1.601, 9.376], [1.424, 10.497, 6.239], [8.848, 4.271, 8.406], [2.868, 0.084, 5.503], [5.616, 8.594, 5.997], [9.262, 3.582, 10.764], [0.703, 9.109, 5.92], [5.358, 7.414, 11.352], [3.138, 4.52, 13.27], [4.92, 10.496, 9.578], [10.112, 3.799, 6.072], [4.077, 2.454, 9.683], [3.716, 6.253, 8.994], [1.507, 2.741, 7.676], [5.318, 6.021, 9.174], [9.045, 0.145, 11.279], [3.242, 0.83, 13.34], [3.271, 7.608, 9.785], [6.336, 8.923, 15.645], [6.22, 8.505, 19.669], [10.032, 0.598, 22.429], [8.285, 9.981, 22.142], [0.953, 0.77, 18.082], [6.533, 9.659, 23.953], [8.283, 7.258, 21.95], [8.28, 2.008, 21.942], [9.946, 9.776, 18.538], [6.615, 6.076, 20.375], [9.717, 8.646, 20.103], [4.781, 8.512, 23.531], [10.325, 6.052, 19.814], [4.516, 7.436, 17.802], [1.281, 8.514, 23.534], [1.281, 4.735, 22.144], [3.822, 1.548, 11.94], [4.781, 9.982, 22.139], [8.281, 3.259, 23.528], [7.712, 3.284, 16.244], [8.282, 4.733, 22.142], [3.176, 7.463, 15.703], [1.454, 7.33, 19.85], [3.033, 1.966, 23.898], [3.036, 7.218, 23.907], [0.301, 8.815, 13.563], [6.532, 5.847, 22.433], [4.222, 10.315, 17.859], [3.916, 5.709, 16.769], [10.162, 1.285, 15.325], [4.779, 4.734, 22.143], [6.528, 7.219, 23.901], [6.531, 1.967, 23.896], [2.979, 6.08, 20.404], [1.162, 6.372, 14.044], [4.778, 7.259, 21.947], [2.076, 6.252, 18.048], [4.779, 2.008, 21.942], [10.028, 1.965, 23.901], [1.281, 9.983, 22.141], [3.031, 0.598, 22.427], [1.278, 7.261, 21.952], [4.88, 5.092, 18.528], [8.043, 1.742, 19.77], [8.283, 8.511, 23.533], [3.294, 3.852, 11.228], [3.03, 9.66, 23.954], [1.278, 2.01, 21.944], [4.78, 3.259, 23.528], [10.033, 9.658, 23.957], [10.029, 7.216, 23.91], [6.616, 4.456, 17.581], [10.031, 5.849, 22.436], [1.397, 1.725, 19.79], [1.28, 3.261, 23.53], [6.533, 0.596, 22.426], [3.03, 5.849, 22.435], [8.007, 7.452, 19.67], [6.455, 0.699, 20.24], [3.091, 0.774, 20.282], [8.482, 0.848, 17.917], [7.374, 7.419, 16.349], [4.794, 6.784, 19.737], [4.747, 10.059, 19.699], [6.531, 4.407, 23.956], [4.865, 3.728, 16.476], [9.985, 0.927, 20.194], [7.501, 3.409, 19.069], [8.637, 6.998, 14.928], [10.031, 4.406, 23.958], [8.188, 1.415, 15.967], [3.029, 4.407, 23.958], [8.38, 0.015, 14.332], [3.015, 8.781, 17.386], [1.38, 3.475, 19.001], [10.102, 0.244, 13.362], [9.71, 6.982, 13.293], [1.678, 1.41, 16.06], [1.113, 8.649, 18.283], [6.309, 1.286, 15.044], [6.258, 9.925, 13.89], [9.872, 2.094, 12.272], [0.423, 4.986, 17.95], [8.515, 8.543, 17.791], [2.015, 9.821, 15.851], [1.638, 0.637, 13.412], [5.97, 5.965, 16.111], [7.755, 6.141, 18.019], [9.646, 5.142, 12.587], [5.275, 3.205, 14.527], [5.116, 4.732, 11.501], [3.345, 8.545, 19.739], [2.289, 8.377, 14.153], [2.328, 4.731, 15.795]]}, "structure_after_r2SCAN": {"cell_angstrom": [10.5, 10.5, 29.0], "elements": "O Si O O O O Si O O O Si O O Si O O Si Si Si O O Si O O O Si Si O Si O O O Si O O Si Si O O Si O Si O Si O O O O Si Si O O Si O O Si O O Si O O O O O O O Si O O O Si O O O Hf O O O O O Hf O O Hf O O Hf O O O Hf O O O Hf O O O Hf O Hf O O O O O O O O O O O Hf O O Hf Hf Hf O O Hf O O Hf Hf Hf Hf Hf Hf Hf O O O Hf Hf Hf O O O O O O Hf O O Zr O Zr Zr Bi O O Bi O Bi O O O O O O Bi O O Zr O", "tags": "0100100010110011011101001011001101001001100010000001001000010111011011111122122211121122122121122121112221121222221121222221212221111111211112121111111111111111111111", "positions_angstrom": [[7.891, 5.193, 6.181], [10.417, 3.661, 12.281], [6.822, 0.282, 7.91], [1.609, 0.13, 7.861], [2.15, 1.106, 9.969], [0.536, 1.276, 5.739], [8.693, 3.921, 6.845], [8.406, 7.182, 7.882], [3.423, 9.67, 11.189], [0.491, 7.145, 7.774], [8.748, 4.866, 9.908], [7.824, 1.78, 9.724], [2.058, 3.404, 5.231], [9.74, 7.282, 8.821], [9.814, 6.1, 9.922], [7.1, 9.074, 9.863], [4.563, 2.6, 8.119], [3.796, 8.076, 11.151], [1.753, 4.734, 14.155], [7.396, 5.503, 10.54], [5.439, 8.671, 7.614], [9.223, 1.792, 10.562], [3.94, 5.146, 5.092], [1.858, 6.798, 5.501], [2.902, 5.018, 9.689], [4.308, 0.776, 5.791], [5.814, 5.886, 10.705], [2.963, 7.474, 12.381], [6.03, 9.64, 8.764], [7.02, 7.79, 5.708], [3.512, 1.811, 14.428], [3.832, 9.812, 13.746], [7.302, 1.797, 8.177], [9.697, 8.685, 9.608], [4.41, 7.724, 5.346], [0.564, 7.515, 6.178], [8.521, 9.102, 10.652], [9.622, 7.086, 5.55], [4.414, 2.258, 5.042], [3.671, 0.659, 10.398], [1.268, 3.672, 11.388], [1.221, 1.483, 8.663], [6.127, 2.892, 8.217], [3.434, 6.524, 5.828], [8.515, 8.135, 11.944], [3.928, 3.719, 7.165], [5.436, 10.142, 5.433], [4.317, 1.161, 7.382], [8.194, 6.815, 6.302], [3.628, 3.622, 5.576], [8.135, 2.38, 6.893], [0.598, 3.614, 13.843], [0.884, 2.815, 6.16], [3.536, 6.479, 7.438], [10.278, 1.567, 9.345], [1.424, 10.497, 6.239], [8.848, 4.271, 8.406], [2.868, 0.084, 5.503], [5.616, 8.594, 5.997], [9.272, 3.558, 10.732], [0.703, 9.109, 5.92], [5.336, 7.391, 11.318], [3.089, 4.422, 13.266], [4.948, 10.506, 9.599], [10.112, 3.799, 6.072], [4.073, 2.451, 9.676], [3.701, 6.212, 8.976], [1.507, 2.741, 7.676], [5.294, 5.945, 9.173], [9.007, 0.094, 11.227], [3.18, 0.728, 13.262], [3.278, 7.598, 9.705], [6.201, 8.761, 15.391], [6.046, 8.334, 19.488], [9.847, 0.42, 22.201], [8.1, 9.804, 21.914], [0.79, 0.601, 17.89], [6.348, 9.482, 23.726], [8.098, 7.081, 21.722], [8.095, 1.831, 21.714], [9.776, 9.608, 18.348], [6.452, 5.895, 20.152], [9.538, 8.496, 19.919], [4.597, 8.335, 23.303], [10.169, 5.898, 19.548], [4.437, 7.279, 17.598], [1.096, 8.337, 23.306], [1.096, 4.558, 21.916], [3.825, 1.483, 11.912], [4.596, 9.805, 21.911], [8.096, 3.082, 23.3], [7.602, 3.141, 16.042], [8.098, 4.556, 21.914], [3.085, 7.305, 15.524], [1.284, 7.17, 19.633], [2.848, 1.79, 23.67], [2.852, 7.041, 23.679], [0.254, 8.708, 13.426], [6.347, 5.67, 22.205], [4.059, 10.123, 17.654], [3.842, 5.555, 16.565], [10.068, 1.167, 15.168], [4.595, 4.557, 21.915], [6.344, 7.042, 23.674], [6.346, 1.79, 23.668], [2.804, 5.899, 20.183], [1.09, 6.261, 13.934], [4.593, 7.082, 21.719], [1.964, 6.182, 17.835], [4.595, 1.831, 21.714], [9.843, 1.788, 23.673], [1.096, 9.806, 21.914], [2.846, 0.42, 22.199], [1.094, 7.084, 21.724], [4.745, 4.926, 18.321], [7.872, 1.56, 19.552], [8.098, 8.334, 23.305], [3.244, 3.815, 11.191], [2.846, 9.483, 23.726], [1.093, 1.833, 21.716], [4.595, 3.082, 23.3], [9.848, 9.481, 23.73], [9.844, 7.039, 23.682], [6.502, 4.291, 17.386], [9.846, 5.672, 22.208], [1.224, 1.591, 19.567], [1.095, 3.084, 23.302], [6.349, 0.419, 22.198], [2.846, 5.672, 22.207], [7.84, 7.28, 19.463], [6.277, 0.529, 20.012], [2.894, 0.593, 20.057], [8.327, 0.683, 17.706], [7.219, 7.282, 16.166], [4.63, 6.609, 19.527], [4.578, 9.893, 19.491], [6.346, 4.23, 23.728], [4.768, 3.576, 16.277], [9.821, 0.766, 19.98], [7.344, 3.228, 18.876], [8.57, 6.895, 14.827], [9.846, 4.229, 23.73], [8.08, 1.271, 15.773], [2.845, 4.23, 23.73], [8.301, -0.171, 14.19], [2.858, 8.578, 17.213], [1.195, 3.314, 18.714], [10.039, 0.129, 13.263], [9.637, 6.902, 13.203], [1.59, 1.274, 15.932], [0.922, 8.492, 18.074], [6.235, 1.158, 14.807], [6.179, 9.797, 13.66], [9.806, 2.026, 12.215], [0.326, 4.874, 17.644], [8.324, 8.39, 17.617], [1.896, 9.675, 15.689], [1.576, 0.554, 13.277], [5.855, 5.798, 15.884], [7.62, 5.971, 17.809], [9.555, 5.051, 12.561], [5.201, 3.086, 14.329], [5.062, 4.712, 11.511], [3.172, 8.366, 19.506], [2.222, 8.263, 14.009], [2.153, 4.585, 15.738]]}, "run_times": ["melt and quench of 2 cells with the learned potential PET-MAD, 64 runs (166 atoms): 2,964 to 5,564 s each on 4 vCPUs (AMD EPYC).", "r²SCAN relaxation, 128 runs (166 atoms): 110 to 725 s each on 16 vCPUs (AMD EPYC, Intel Xeon).", "HSE06 single point, 4 runs (166 atoms): 494 to 808 s each on 16 vCPUs (AMD EPYC, Intel Xeon)."]}